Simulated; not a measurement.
{"formula": "Sr2AuGa", "space_group": "P2_1/m", "property": "Bader charges", "method": {"name": "r²SCAN, with Bader's analysis of the density", "program": "our DFT code", "known_error": "In our tests on over 100 crystals, our DFT code's and VASP's mean charges of an element differed by 0.01 e in the median, and by about 0.3 e at most, in perchlorates, where our DFT code's match a calculation with all the electrons."}, "notes": ["A Bader charge is not an oxidation state: in a salt it's usually smaller, and in an alloy it also counts how the atoms share the space.", "Our own script averages the atoms' charges, and gives any maximum of the density on a bond between two like atoms of a non-metal or metalloid to those atoms.", "Electrons between the atoms, as in an electride, count as an atom's unless the density has a maximum there.", "The values leave out spin–orbit coupling."], "values": {"mean_charges_e": {"Sr": 1.31, "Au": -1.58, "Ga": -1.04}, "mean_basin_volumes_Å3": {"Sr": 22.8, "Au": 39.8, "Ga": 36.4}}, "structure": {"cell": {"a": 6.004, "b": 4.679, "c": 8.965, "beta": 104.8}, "sites": [["Sr", "2e", 0.2107, 0.25, 0.4273], ["Sr", "2e", 0.7187, 0.25, 0.9286], ["Au", "2e", 0.1696, 0.25, 0.7773], ["Ga", "2e", 0.6612, 0.25, 0.2764]], "relaxed_in": "r²SCAN", "starting_structure": "a calculated one from the Alexandria database"}, "ground_state": {"method": "r²SCAN", "program": "our DFT code", "energy_above_hull_meV_per_atom": 50, "magnetic_order": "none"}, "run_times": {"this_property": ["Our DFT code, r²SCAN single point with Bader charges (8 atoms, 378 k-points): 13 s on 16 vCPUs (AMD EPYC)."]}}